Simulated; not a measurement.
{"formula": "La4Mg5Co2", "space_group": "P2/m", "property": "plasma frequency and Fermi velocity", "method": {"name": "r²SCAN", "program": "The DFT code and BoltzTraP2 26.3.1", "known_error": "In our tests on 28 metals, its plasma frequencies missed the measured ones by 13% in the median and were mostly too high, most of all in the magnets Fe and FeSn, at 1.7 and 2.6 times the measured."}, "notes": ["BoltzTraP2 interpolated the bands from 3861 irreducible k-points. The sums over the Fermi surface are at 300 K, without spin–orbit coupling. The plasma frequency is Drude's, unscreened. All electrons are taken to have one mean free path λ, which isn't calculated. Correlations that make electrons heavier are left out.", "The remaining notes are on the crystal's structure and ground state.", "r²SCAN puts the magnetic metals Cr, Fe and Co too low in energy beside many of their compounds, so one that has been made can seem unstable, most of all where that element is among its competing phases."], "structure": {"cell": {"a": 8.176, "b": 3.679, "c": 9.902, "beta": 94.85}, "sites": [["La", "2m", 0.3009, 0, 0.5514], ["La", "2m", 0.3357, 0, 0.1688], ["Mg", "1b", 0, 0.5, 0], ["Mg", "2n", 0.0441, 0.5, 0.328], ["Mg", "2n", 0.3123, 0.5, 0.8522], ["Co", "2n", 0.4155, 0.5, 0.3553]], "relaxed_in": "r²SCAN", "starting_structure": "a calculated one from the Alexandria database"}, "values": {"plasma_frequency_eV": 2.94, "rms_fermi_velocity_1e5_m_per_s": 3.41, "resistivity_times_mean_free_path_1e-16_ohm_m2": 21.0, "lowest_plasma_frequency_eV": 2.56, "highest_plasma_frequency_eV": 3.41, "resistivity_times_mean_free_path_along_best_axis_1e-16_ohm_m2": 16.5, "resistivity_times_mean_free_path_along_worst_axis_1e-16_ohm_m2": 25.2}, "ground_state": {"method": "r²SCAN", "program": "dft", "energy_above_hull_meV_per_atom": 140, "magnetic_order": "none"}, "notes_on_the_results": {"notes": ["The plasma frequency is 3.41 eV at 11° from the normal to the ab plane, 2.78 along b and 2.56 at 11° from a, with a root mean square of 2.94. On their own k-mesh, these sums have 0.76 states per eV and atom at the Fermi level.", "The resistivity times λ is 16.5 × 10⁻¹⁶ Ω m² at 9° from the normal to the ab plane, 23.3 along b and 25.2 at 9° from a, with a harmonic mean of 21.0."]}, "run_times": {"this_property": ["r²SCAN single point with band energies, 11 runs (11 atoms, 160 k-points): from 13 s (bands at 80 k-points) to 52 s (bands at 1,287 k-points) on 16 vCPUs, summing to 5.9 min.", "BoltzTraP2, band interpolation and Boltzmann transport, 4 runs (11 atoms, 8 bands): from 3 s (80 irreducible k-points) to 13 s (1,387 irreducible k-points) on 4 vCPUs (AMD EPYC), summing to 24 s.", "BoltzTraP2, band interpolation and Boltzmann transport (11 atoms, 8 bands, 3,861 irreducible k-points): 37 s on 32 vCPUs (AMD EPYC).", "Together these used 1.9 vCPU-hours."]}}